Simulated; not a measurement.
{"formula": "Li2Ca4Si4O13", "space_group": "P-1", "property": "orbital make-up of the electronic states", "method": {"name": "r²SCAN, with Löwdin's projections of the states", "program": "our DFT code", "known_error": "In our tests on 61 crystals, our DFT code and VASP agreed within 0.05 eV on a centre and 1 point on a share nine times in ten, but another choice of orbitals often changes a share by 10 to 60% of itself, and typically moves a centre by 0.1 eV, or by 0.3 for an early metal's d and 0.7 for a metal's p."}, "notes": ["Our DFT code projects the states on free atoms' orbitals, made orthogonal by Löwdin's method, and our own script averages over energy, so counts and shares are approximate.", "A shell's centre is the mean energy of the middle 80% of its filled states, over all its element's atoms, and its marks are the means around their 10% and 90% points. Its count includes its share of the bonds, so a formally empty shell has one too.", "What a shell has below the lowest energy that is counted, as in the 2s bands of N, O and F, is left out, so its count can be short.", "Energies are from the valence-band top, and states are counted down to −12 eV. A shell may have gaps between its marks, so its centre is a mean and needn't be a level. Weight in a distant band can pull a mark far out, and the centre too.", "The shares of the highest filled and the lowest empty state are means over any states that are degenerate with them. Those within 0.3 eV can differ, since a flatter band nearby can outweigh that state.", "The empty d shell of Ca is projected on for the shares, and not for the counts.", "The d shell of Ca is wide enough to take in part of the neighbours' states, so its weight in the filled states can be too high.", "The remaining notes are on the crystal's structure and ground state.", "The gap in r²SCAN is typically 20 to 30% too narrow, by our tests."], "caution": "Some of these results are doubtful; see the notes after them.", "values": {"filled_shells": {"Si 3p": {"electrons_per_atom": 0.9, "centre_eV": -4.05, "lower_mark_eV": -6.7, "upper_mark_eV": -2.2}, "O 2p": {"electrons_per_atom": 5.3, "centre_eV": -2.4, "lower_mark_eV": -5.3, "upper_mark_eV": -0.7}}, "shares_within_0.3_eV_of_the_valence_band_top_percent": {"O 2p": 94, "Ca 3d": 4, "the rest": 2}, "shares_within_0.3_eV_of_the_conduction_band_bottom_percent": {"Ca 3d": 6, "O 2p": 4, "Si 3p": 1, "the rest": 89}, "shares_of_the_highest_filled_state_percent": {"O 2p": 95, "Ca 3d": 3, "the rest": 2}, "shares_of_the_lowest_empty_state_percent": {"Ca 3d": 5, "O 2p": 2, "Si 3p": 1, "the rest": 92}}, "structure": {"cell": {"a": 7.168, "b": 8.214, "c": 10.451, "alpha": 70.82, "beta": 90.08, "gamma": 77.8}, "sites": [["Li", "2i", 0.1907, 0.076, 0.3886], ["Li", "2i", 0.2556, 0.0927, 0.9079], ["Ca", "2i", 0.0756, 0.7103, 0.9064], ["Ca", "2i", 0.0869, 0.6892, 0.5036], ["Ca", "2i", 0.43, 0.2918, 0.1083], ["Ca", "2i", 0.4313, 0.2964, 0.4962], ["Si", "2i", 0.0764, 0.5822, 0.2223], ["Si", "2i", 0.2613, 0.9259, 0.679], ["Si", "2i", 0.2833, 0.8839, 0.1953], ["Si", "2i", 0.3615, 0.4061, 0.7802], ["O", "2i", 0.0912, 0.8224, 0.6653], ["O", "2i", 0.1365, 0.4892, 0.3813], ["O", "2i", 0.1346, 0.4644, 0.1264], ["O", "2i", 0.1454, 0.7691, 0.1519], ["O", "2i", 0.1565, 0.3431, 0.7995], ["O", "2i", 0.2069, 0.1232, 0.5657], ["O", "2i", 0.227, 0.0884, 0.0989], ["O", "2i", 0.2674, 0.912, 0.8399], ["O", "2i", 0.2797, 0.8539, 0.3558], ["O", "2i", 0.3787, 0.5085, 0.8848], ["O", "2i", 0.3832, 0.4969, 0.622], ["O", "2i", 0.4793, 0.8306, 0.6603], ["O", "2i", 0.4984, 0.7964, 0.1583]], "relaxed_in": "r²SCAN", "starting_structure": "a calculated one from the Materials Project"}, "ground_state": {"method": "r²SCAN", "program": "our DFT code", "energy_above_hull_meV_per_atom": 4, "magnetic_order": "none"}, "notes_on_the_results": {"notes": ["The rest of the states lies in shells that aren't named, such as most elements' outer s, or in no orbital, as between the atoms. At the conduction-band bottom it is so large that the named shells are a poor description. Most metals' empty p shells aren't projected on, so their neighbours' counts and shares take in part of that weight."]}, "run_times": {"this_property": ["Our DFT code, r²SCAN single point with density of states, 2 runs (46 atoms, 48 k-points, 384-point k-mesh for the density of states): 2.5 to 3.4 min each on 16 vCPUs (AMD EPYC).", "Of these, the runs added for the analysis of the shells (methods run: r²SCAN) used 40 vCPU-minutes.", "Of these, the runs added for the analysis of the band edges (methods run: r²SCAN) used 55 vCPU-minutes.", "A calculation may also rest on runs that weren't added for it."]}}